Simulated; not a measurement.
{"formula": "RhPtSb6", "space_group": "C2/m", "property": "Bader charges", "method": {"name": "r²SCAN+rVV10, with Bader's analysis of the density", "program": "our DFT code", "known_error": "In our tests on over 100 crystals, our DFT code's and VASP's mean charges of an element differed by 0.01 e in the median, and by about 0.3 e at most, in perchlorates, where our DFT code's match a calculation with all the electrons."}, "notes": ["Sites are numbered by element in the order of the structure's list, and are given only where an element's atoms differ by 0.05 e or more.", "A Bader charge is not an oxidation state: in a salt it's usually smaller, and in an alloy it also counts how the atoms share the space.", "Our own script averages the atoms' charges, and gives any maximum of the density on a bond between two like atoms of a non-metal or metalloid to those atoms.", "Electrons between the atoms, as in an electride, count as an atom's unless the density has a maximum there.", "The values leave out spin–orbit coupling."], "structure": {"cell": {"a": 13.237, "b": 9.375, "c": 9.369, "beta": 134.94}, "sites": [["Rh", "4e", 0.25, 0.25, 0], ["Pt", "4f", 0.25, 0.25, 0.5], ["Sb", "4i", 0.1544, 0, 0.3072], ["Sb", "4i", 0.1629, 0, 0.0086], ["Sb", "8j", 0.0034, 0.3463, 0.8448], ["Sb", "8j", 0.1536, 0.1587, 0.6571]], "relaxed_in": "r²SCAN+rVV10", "starting_structure": "a calculated one from the Alexandria database"}, "values": {"mean_charges_e": {"Rh": -0.6, "Pt": -0.89, "Sb": 0.25}, "charges_of_unlike_sites_e": {"Sb1": 0.3, "Sb2": 0.2, "Sb3": 0.25, "Sb4": 0.25}, "mean_basin_volumes_Å3": {"Rh": 19.8, "Pt": 23.5, "Sb": 26.8}}, "ground_state": {"method": "r²SCAN+rVV10", "program": "our DFT code", "energy_above_hull_meV_per_atom": 58, "magnetic_order": "none"}, "run_times": {"this_property": ["Our DFT code, r²SCAN+rVV10 single point with Bader charges (16 atoms, 6×6×6 k-mesh): 53 s on 16 vCPUs (Intel Xeon)."]}}